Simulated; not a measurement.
{"formula": "Ba2Sr4As3F2", "space_group": "I4/mmm", "property": "electric field gradients and quadrupole couplings", "method": {"name": "r²SCAN+rVV10", "program": "dft", "known_error": "In our tests on 74 crystals, 83 quadrupole couplings of various elements lay typically 10% from the measured ones, and within 25% four times in five, though small ones can be far off."}, "notes": ["The gradients are for atoms at rest. Vzz is the tensor's principal value of largest size. A coupling is the size of eQVzz/h, for the isotope's tabulated quadrupole moment Q (Stone, IAEA, INDC(NDS)-0833, 2021). A site's number counts its element's sites in the structure's order."], "caution": "Some of these results are doubtful; see the notes after them.", "structure": {"cell": {"a": 4.94, "c": 25.395}, "sites": [["Ba", "4e", 0, 0, 0.2958], ["Sr", "8g", 0, 0.5, 0.0785], ["As", "2a", 0, 0, 0], ["As", "4e", 0, 0, 0.1656], ["F", "4e", 0, 0, 0.4047]], "relaxed_in": "r²SCAN+rVV10", "starting_structure": "a calculated one from the Alexandria database"}, "values": {"sites": {"Ba": {"Vzz_1e21_V_per_m2": -5.16, "asymmetry": 0.0, "isotope": "137Ba", "quadrupole_coupling_size_MHz": 29.5, "highest_NQR_line_MHz": 14.7}, "Sr": {"Vzz_1e21_V_per_m2": 3.61, "asymmetry": 0.14, "isotope": "87Sr", "quadrupole_coupling_size_MHz": 26.6, "highest_NQR_line_MHz": 4.43}, "As1": {"Vzz_1e21_V_per_m2": -5.72, "asymmetry": 0.0, "Vzz_axis": "along c", "isotope": "75As", "quadrupole_coupling_size_MHz": 43.0, "highest_NQR_line_MHz": 21.5}, "As2": {"Vzz_1e21_V_per_m2": -4.43, "asymmetry": 0.0, "Vzz_axis": "along c (towards a neighbouring Ba)", "isotope": "75As", "quadrupole_coupling_size_MHz": 33.3, "highest_NQR_line_MHz": 16.6}, "F": {"Vzz_1e21_V_per_m2": -1.87, "asymmetry": 0.0}}}, "ground_state": {"method": "r²SCAN+rVV10", "program": "dft", "energy_above_hull_meV_per_atom": 50, "magnetic_order": "none"}, "notes_on_the_results": {"notes": ["By Löwdin's projections, As1's p orbital along the axis of Vzz holds 1.36 electrons, and the two across it 1.33 each on average; As2's p orbital along the axis of Vzz holds 1.38 electrons, and the two across it 1.34 each on average. These counts move charge from anions to cations, so they compare only between sites with like neighbours, and to about 0.03 electron. In our tests an imbalance of under 0.2 electron followed the gradient poorly.", "At Ba, Sr and F, a coarser mesh of k-points may change the gradient by up to a quarter, or by 0.04 × 10²¹ V/m² where it is small."]}, "run_times": {"this_property": ["r²SCAN+rVV10 single point with electric field gradients (11 atoms, 675 k-points): 13 s on 16 vCPUs (AMD EPYC).", "r²SCAN+rVV10 single point with electric field gradients (11 atoms, 288 k-points): 31 s on 4 vCPUs (AMD EPYC).", "r²SCAN+rVV10 single point (11 atoms, 288 k-points): 39 s on 4 vCPUs (AMD EPYC).", "Together these used 8.1 vCPU-minutes."]}}